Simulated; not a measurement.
{"formula": "BaHfAu2Ga2", "space_group": "P-6m2", "property": "electric field gradients and quadrupole couplings", "method": {"name": "r²SCAN", "program": "dft", "known_error": "These runs use's own PAW data, which differ from the ground state's."}, "notes": ["The gradients are for atoms at rest. Vzz is the tensor's principal value of largest size. A coupling is the size of eQVzz/h, for the isotope's tabulated quadrupole moment Q (Stone, IAEA, INDC(NDS)-0833, 2021).", "Spin–orbit coupling is left out, which can move the gradients at and beside Hf and Au. In our tests it moved some heavy elements' by next to nothing, and Bi's in Bi₂Se₃ by over half."], "caution": "Some of these results are doubtful; see the notes after them.", "values": {"sites": {"Ba": {"Vzz_1e21_V_per_m2": -12.4, "asymmetry": 0.0, "isotope": "137Ba", "quadrupole_coupling_size_MHz": 70.9, "highest_NQR_line_MHz": 35.4}, "Hf": {"Vzz_1e21_V_per_m2": 5.51, "asymmetry": 0.0, "isotope": "177Hf", "quadrupole_coupling_size_MHz": 449, "highest_NQR_line_MHz": 96.2}, "Au": {"Vzz_1e21_V_per_m2": 35.0, "asymmetry": 0.0, "Vzz_axis": "along c", "isotope": "197Au", "quadrupole_coupling_size_MHz": 463, "highest_NQR_line_MHz": 232}, "Ga": {"Vzz_1e21_V_per_m2": 7.18, "asymmetry": 0.0, "isotope": "69Ga", "quadrupole_coupling_size_MHz": 29.7, "highest_NQR_line_MHz": 14.8}}}, "structure": {"cell": {"a": 4.476, "c": 7.895}, "sites": [["Ba", "1a", 0, 0, 0], ["Hf", "1b", 0, 0, 0.5], ["Au", "2h", "1/3", "2/3", 0.3103], ["Ga", "2i", "2/3", "1/3", 0.3239]], "relaxed_in": "r²SCAN", "starting_structure": "a calculated one, made by putting other elements into a structure from the Materials Project or the Crystallography Open Database and relaxing it with the learned potential PET-OMat"}, "ground_state": {"method": "r²SCAN", "program": "dft", "energy_above_hull_meV_per_atom": 0, "magnetic_order": "none"}, "notes_on_the_results": {"notes": ["By Löwdin's projections in the DFT code, Au's d orbitals hold 9.54 electrons, and dxy + dx²−y² − (dxz + dyz)/2 − dz² is −0.07, with z along the axis of Vzz. These counts move charge from anions to cations, so they compare only between sites with like neighbours, and to about 0.03 electron. A positive imbalance makes Vzz more positive, but uneven p orbitals, which aren't counted, often outweigh it.", "The gradient at Au is less sure than the known error says. Those of linear gold(I) were 11 to 38% too small, and those of square-planar gold(III) up to 1.9 mm/s off, most of all where the measured one is near zero.", "At Ba, Hf and Ga, a coarser mesh of k-points may change the gradient by up to a quarter, or by 0.04 × 10²¹ V/m² where it is small."]}, "run_times": {"this_property": ["r²SCAN single point with electric field gradients (6 atoms, 3,564 k-points): 61 s on 4 vCPUs (Intel Xeon).", "r²SCAN single point with electric field gradients on a coarser k-mesh as a check (6 atoms, 1,568 k-points): 42 s on 4 vCPUs (Intel Xeon).", "r²SCAN single point (6 atoms, 847 k-points): 29 s on 4 vCPUs (AMD EPYC).", "Together these used 8.8 vCPU-minutes."]}}